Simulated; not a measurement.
{"formula": "SrLaVO4", "space_group": "Cc", "property": "orbital make-up of the electronic states", "method": {"name": "r²SCAN+U (U = 1 eV on V), with Löwdin's projections of the states", "program": "our DFT code", "known_error": "In our tests on eleven compounds of Cr to Ni, VASP's U, which acts on other orbitals than our DFT code's, gave the d states 1 to 9 points more of the valence edge, in one made the lowest empty state another band's, and moved the d states' centre up by up to 0.4 eV and the anion's p down by up to 0.6 in the five where those were compared, while another choice of orbitals often changes a share by 10 to 60% of itself."}, "notes": ["Our DFT code projects the states on free atoms' orbitals, made orthogonal by Löwdin's method, and our own script averages over energy, so counts and shares are approximate.", "A shell's centre is the mean energy of the middle 80% of its filled states, over all its element's atoms, and its marks are the means around their 10% and 90% points. Its count includes its share of the bonds, so a formally empty shell has one too.", "What a shell has below the lowest energy that is counted, as in the 2s bands of N, O and F, is left out, so its count can be short.", "Energies are from the valence-band top, and states are counted down to −12 eV. A shell may have gaps between its marks, so its centre is a mean and needn't be a level. Weight in a distant band can pull a mark far out, and the centre too.", "The U lowers the filled states of the shell that it acts on and raises the empty ones, so these figures depend on its size.", "The shares of the highest filled and the lowest empty state are means over any states that are degenerate with them. Those within 0.3 eV can differ, since a flatter band nearby can outweigh that state.", "The rest of the states lies in shells that aren't named, such as most elements' outer s, or in no orbital, as between the atoms. Most metals' empty p shells aren't projected on, so their neighbours' counts and shares take in part of that weight.", "The empty d shell of Sr is projected on for the shares, and not for the counts.", "The d shells of Sr and La are wide enough to take in part of the neighbours' states, so their weight in the filled states can be too high.", "The f shell of La is empty in the free atom, so its count is mixed in from other states, and its weight in the filled states depends much on the projection.", "The remaining notes are on the crystal's structure and ground state.", "In our tests on oxides, the gap in r²SCAN with a U missed measured ones by 0.5 eV on average, and was about as often too wide as too narrow.", "r²SCAN+U can choose the wrong magnetic order, or give one to a crystal that really has none.", "With a U, an order of the d orbitals can distort a crystal far more than it really does."], "caution": "The crystal's structure or ground state is in some doubt; see the notes after the results.", "values": {"filled_shells": {"La 5d": {"electrons_per_atom": 1.2, "centre_eV": -4.3, "lower_mark_eV": -5.7, "upper_mark_eV": -2.8}, "La 4f": {"electrons_per_atom": 0.2, "centre_eV": -3.42, "lower_mark_eV": -5.1, "upper_mark_eV": -1.5}, "V 3d": {"electrons_per_atom": 3.1, "centre_eV": -2.59, "lower_mark_eV": -5.8, "upper_mark_eV": -0.1}, "O 2p": {"electrons_per_atom": 5.0, "centre_eV": -3.93, "lower_mark_eV": -5.7, "upper_mark_eV": -2.6}}, "shares_within_0.3_eV_of_the_valence_band_top_percent": {"V 3d": 74, "O 2p": 20, "La 5d": 2, "Sr 4d": 1, "La 4f": 1, "the rest": 2}, "shares_within_0.3_eV_of_the_conduction_band_bottom_percent": {"V 3d": 79, "O 2p": 13, "La 5d": 3, "La 4f": 2, "Sr 4d": 1, "the rest": 1}, "shares_of_the_highest_filled_state_percent": {"V 3d": 74, "O 2p": 20, "La 5d": 2, "La 4f": 1, "Sr 4d": 1, "the rest": 2}, "shares_of_the_lowest_empty_state_percent": {"V 3d": 79, "O 2p": 12, "La 5d": 3, "La 4f": 2, "Sr 4d": 2, "the rest": 1}}, "structure": {"cell": {"a": 5.475, "b": 12.601, "c": 5.513, "beta": 90.89}, "sites": [["Sr", "4a", 0, 0.1049, 0], ["La", "4a", 0.0151, 0.39, 0.0158], ["V", "4a", 0.0008, 0.2491, 0.5035], ["O", "4a", 0.0077, 0.4231, 0.4748], ["O", "4a", 0.2508, 0.2523, 0.7536], ["O", "4a", 0.2547, 0.2388, 0.2572], ["O", "4a", 0.4797, 0.4132, 0.0217]], "relaxed_in": "r²SCAN+U (U = 1 eV on V)", "starting_structure": "a calculated one from the Materials Project"}, "ground_state": {"method": "r²SCAN+U", "program": "our DFT code", "energy_above_hull_meV_per_atom": 0, "magnetic_order": "antiferromagnetic"}, "notes_on_the_results": {"notes": ["The remaining notes are on the crystal's structure and ground state.", "The crystal's relaxation began in space group Cmcm with 14 atoms in the primitive cell, and didn't keep that symmetry.", "Against the structure on which the magnetic orders were first compared, the lowest one's relaxation strains the crystal by up to 1.3% and shifts atoms by up to 0.13 Å.", "The electrons with a U may settle in several states, and this is the lowest that a search found in this cell."]}, "run_times": {"this_property": ["Our DFT code, r²SCAN+U single point with density of states, 2 runs (28 atoms, 4×4×4 k-mesh, 576-point k-mesh for the density of states, spin-polarised): 5.8 to 6.0 min each on 16 vCPUs (AMD EPYC).", "Of these, the runs added for the analysis of the shells (methods run: r²SCAN+U) used 97 vCPU-minutes.", "Of these, the runs added for the analysis of the band edges (methods run: r²SCAN+U) used 92 vCPU-minutes.", "A calculation may also rest on runs that weren't added for it."]}}